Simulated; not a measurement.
{"formula": "AgPaCl6", "space_group": "C2/m", "property": "effective masses", "method": {"name": "r²SCAN+rVV10 without spin–orbit coupling or phonons, as the bare bands' conductivity masses, averaged over each edge's carriers at 300 K", "program": "The DFT code and BoltzTraP2 26.3.1"}, "notes": ["A carrier's mass is the harmonic mean over directions.", "The distance to the next band is the least at one k-point, among the states within 0.1 eV of the edge.", "A density-of-states mass gives the effective density of states at 300 K, and can lie under the conductivity mass where a band isn't parabolic.", "Values are capped at 50 mₑ. A heavier mass is only rough, and the interpolation's noise can make it far too light.", "In reality an actinide's 5f bands are much changed by spin–orbit coupling and by correlation, which are left out, so the figures for any edge that is made of them are only a rough guide.", "Coordinates of k are in the reciprocal axes of the conventional cell.", "The remaining notes are on the crystal's structure and ground state.", "Few compounds of Pa have been made, so a missing competing phase is likelier than usual.", "Where empty 5f levels set the gap, that in r²SCAN+rVV10 can be far narrower than a hybrid functional's, and we haven't tested it against measurement.", "With spin–orbit coupling a gap in r²SCAN+rVV10 is usually too narrow, so it needn't be nearer the real one than the gap without."], "caution": "Some of these results are doubtful; see the notes after them.", "values": {"electron_mass_mₑ": "over 50", "electron_masses_by_direction_mₑ": {"at 3° from [101]": "over 50", "along b": "over 50", "at 4° from [10−1]": "over 50"}, "electron_mass_within_layers_mₑ": "over 50", "electron_density_of_states_mass_mₑ": 38, "effective_density_of_conduction_states_at_300_K_per_cm3": 6e+21, "conduction_bottom_at": "zone-boundary point k = (0, 1, 0)", "distance_to_the_next_conduction_band_eV": 0.2, "hole_mass_mₑ": 1.6, "hole_masses_by_direction_mₑ": {"at 2° from [101]": 0.63, "along b": 4.1, "along [10−1]": 31}, "hole_mass_within_layers_mₑ": 1.2, "hole_density_of_states_mass_mₑ": 3.5, "effective_density_of_valence_states_at_300_K_per_cm3": 1.6e+20, "valence_top_at": "zone-boundary point k = (0, 1, 0)", "distance_to_the_next_valence_band_eV": 0.6}, "structure": {"cell": {"a": 6.542, "b": 11.027, "c": 6.459, "beta": 109.96}, "sites": [["Ag", "2a", 0, 0, 0], ["Pa", "2d", 0, 0.5, 0.5], ["Cl", "4i", 0.2562, 0, 0.7328], ["Cl", "8j", 0.2342, 0.3327, 0.7456]], "relaxed_in": "r²SCAN+rVV10", "starting_structure": "a calculated one from the Open Quantum Materials Database"}, "ground_state": {"method": "r²SCAN+rVV10", "program": "dft", "energy_above_hull_meV_per_atom": 0, "magnetic_order": "none"}, "notes_on_the_results": {"notes": ["Electrons, whose edge lies at the zone-boundary point k = (0, 1, 0): 170 mₑ at 3° from [101], 580 along b and 1200 at 4° from [10−1], with a harmonic mean of 350. Within the layers the mass runs from 170 mₑ at 3° from [101] to 1200 at 4° from [10−1], with a harmonic mean of 300. Their density-of-states mass, with all bands and valleys, is 38.3 mₑ. At the edge's own wavevector, the next band lies 0.29 eV higher. Among the states within 0.1 eV of the edge, that vertical distance falls to about 0.20 eV.", "With spin–orbit coupling the conduction bottom is at Γ, so the electrons' masses may differ from these.", "The gap of these bands, 1.60 eV, is well under HSE06's with spin–orbit coupling, 2.78, so their edges may be other states than the real ones, or have other shapes."], "on_the_method": {"known_error": "We have no test on bands as narrow as its electrons', whose masses depend strongly on the functional, and whose real carriers often hop as small polarons."}}, "run_times": {"this_property": ["r²SCAN+rVV10 single point with band energies, 5 runs (8 atoms, 36 k-points): from 5 s (bands at 260 k-points) to 14 s (bands at 320 k-points) on 16 vCPUs, summing to 46 s.", "r²SCAN+rVV10 single point with band energies (8 atoms, 36 k-points, bands at 1 k-point): 11 s on 4 vCPUs (Intel Xeon).", "BoltzTraP2, band interpolation and Boltzmann transport (8 atoms, 5 bands, 602 irreducible k-points): 7 s on 4 vCPUs (AMD EPYC).", "Together these used 13 vCPU-minutes."]}}